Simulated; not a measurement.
{"title": "The residual resistivity of amorphous Ti48Al12O40", "composition, at.%": {"Ti": 47.9, "Al": 12.1, "O": 40.0}, "series": ["The residual resistivity of amorphous Ti–Al–O with Ti:Al about 4:1", "The residual resistivity of amorphous Ti–Al–O with about 40 at.% O"], "method": "The Kubo–Greenwood formula, summed by our own script on the levels and velocities of plane-wave PAW DFT in VASP 6.6.1, in r²SCAN, PBEsol and LDA, all on structures that PBEsol relaxed at 520 eV on 2×2×2 k-points. Each method has one self-consistent run on each cell, on 8 other inequivalent k-points, at 400 eV, with a Gaussian smearing of 0.1 eV and the PBE PAW datasets O, Al and Ti_pv. The runs have no spin, and no moments were tried. A periodic cell conducts perfectly by itself, so each one's conductivity, as a mean over directions, was summed with an added scattering rate η of 0.1 to 0.5 eV (a Lorentzian's half width), and fitted to 1/(ρ + aη) + cη. The result is the cells' mean ρ, and the extrapolation is our own. The atoms are at rest, so it leaves out phonons, as well as grain boundaries, surfaces, spin–orbit coupling and localisation beyond the cell.", "structures found by": "Three glasses of 140 atoms in a cube were quenched on the learned potential PET-MAD-XS, which has no spin, with every mass set to 40 u. Each random packing was held at 3200 K for 4 ps, cooled to 960 K at a fixed volume, in 20 ps, and then further at zero pressure. The learned potential PET-MAD relaxed its atoms, and PBEsol then relaxed those and its volume. That is a far faster quench than any real one, and a deposited film may be less dense, differently ordered, partly crystalline or of several phases.", "our tests": "We haven't tested the size of the glass's cell, or the speed of its quench.", "lab check": "This method missed its lab check on glasses. r²SCAN (or PBEsol, for one with moments) was off by a factor of 1.5 on average, where our limit for passing is 1.35, against the measured resistivities of 14 amorphous alloys of transition metals with Si, Al or N. It was too low for 12 of them, and sevenfold too low for the richest in Si. It also put two of Ti with Si in the wrong order, among three pairs that differ only in composition. All were of two elements, only one had N, and none had Cu, Ru, Rh, Ir, B, C, O or two transition metals.", "doubts": ["Some of these results are doubtful; see the notes after them."], "results": {"r²SCAN": {"the residual resistivity, in µΩ·cm": 326, "the same from each cell alone, µΩ·cm": [324, 323, 331], "the same from η of 0.2 to 0.6 eV, µΩ·cm": 321, "states at the Fermi level, per eV and atom": 0.5}, "PBEsol": {"the residual resistivity, in µΩ·cm": 297, "the same from each cell alone, µΩ·cm": [300, 293, 299], "the same from η of 0.2 to 0.6 eV, µΩ·cm": 293, "states at the Fermi level, per eV and atom": 0.57}, "LDA": {"the residual resistivity, in µΩ·cm": 293, "the same from each cell alone, µΩ·cm": [296, 290, 294], "the same from η of 0.2 to 0.6 eV, µΩ·cm": 289, "states at the Fermi level, per eV and atom": 0.58}}, "the methods' range, as % of their mean": 11, "each element's rough share of the states at the Fermi level within the atoms' spheres, in r²SCAN, %": {"Ti": 93, "Al": 2, "O": 6}, "the relaxed cells, in PBEsol": {"density, g/cm³": 4.36, "shortest and typical distance from an atom of the first element to the nearest of the second, Å": {"Al–Al": [2.49, 2.62], "Al–O": [1.79, 3.03], "Al–Ti": [2.51, 2.68], "O–O": [2.37, 2.53], "O–Ti": [1.83, 1.96], "Ti–Ti": [2.54, 2.77]}}, "the first cell": {"vectors, Å": [[12.039, 0.0, 0.0], [0.0, 12.039, 0.0], [0.0, 0.0, 12.039]], "atoms, Å": [["O", 3.67, 6.93, 5.29], ["O", 3.95, 0.27, 8.05], ["O", 3.5, 9.69, 0.73], ["O", 0.85, 0.23, 5.27], ["O", 6.94, 10.49, 11.18], ["O", 2.74, 1.0, 10.48], ["O", 2.41, 6.26, 2.12], ["O", 2.32, 1.96, 7.38], ["O", 3.07, 2.0, 4.88], ["O", 1.09, 6.45, 9.99], ["O", 5.03, 8.85, 3.95], ["O", 9.89, 9.69, 1.09], ["O", 5.85, 5.85, 6.49], ["O", 1.27, 4.13, 8.88], ["O", 6.28, 0.18, 9.18], ["O", 8.93, 11.92, 11.81], ["O", 9.03, 3.15, 3.66], ["O", 0.54, 4.56, 0.36], ["O", 3.81, 2.93, 9.49], ["O", 9.34, 5.65, 4.92], ["O", 6.22, 8.68, 8.9], ["O", 0.21, 10.57, 2.46], ["O", 5.31, 2.04, 3.51], ["O", 1.31, 8.66, 4.35], ["O", 3.08, 7.68, 10.86], ["O", 4.43, 5.73, 8.88], ["O", 6.01, 1.66, 6.62], ["O", 8.64, 11.74, 2.37], ["O", 11.12, 8.35, 3.28], ["O", 1.99, 4.07, 4.19], ["O", 4.2, 3.8, 6.62], ["O", 10.34, 1.97, 1.78], ["O", 10.47, 6.27, 11.21], ["O", 7.19, 7.04, 4.36], ["O", 5.39, 8.17, 11.39], ["O", 5.11, 1.43, 11.58], ["O", 8.67, 9.01, 3.43], ["O", 6.9, 4.24, 4.75], ["O", 4.38, 11.02, 10.01], ["O", 10.59, 5.32, 8.45], ["O", 11.78, 5.46, 3.03], ["O", 8.1, 2.89, 7.03], ["O", 1.89, 5.49, 6.53], ["O", 4.35, 5.12, 3.34], ["O", 2.99, 10.7, 3.27], ["O", 7.08, 10.92, 4.65], ["O", 10.91, 12.0, 7.44], ["O", 4.12, 11.87, 5.53], ["O", 6.54, 10.22, 2.14], ["O", 4.88, 0.01, 2.01], ["O", 8.27, 0.31, 7.87], ["O", 7.53, 1.26, 4.38], ["O", 10.88, 0.06, 3.67], ["O", 0.59, 7.19, 0.77], ["O", 3.27, 4.86, 11.45], ["O", 7.53, 8.44, 0.78], ["Al", 2.2, 1.75, 1.68], ["Al", 11.38, 3.03, 5.83], ["Al", 5.22, 11.01, 8.28], ["Al", 6.78, 9.2, 7.23], ["Al", 6.72, 2.44, 11.1], ["Al", 1.05, 10.0, 11.08], ["Al", 3.87, 8.81, 7.43], ["Al", 8.49, 5.57, 1.76], ["Al", 11.55, 8.37, 8.04], ["Al", 11.44, 1.32, 9.96], ["Al", 9.21, 2.45, 10.18], ["Al", 9.11, 8.15, 7.27], ["Al", 6.38, 4.3, 0.81], ["Al", 7.27, 5.71, 10.6], ["Al", 1.39, 9.97, 7.06], ["Al", 9.45, 4.63, 11.47], ["Al", 9.77, 9.34, 9.86], ["Ti", 2.52, 11.24, 9.23], ["Ti", 0.87, 7.23, 3.05], ["Ti", 6.24, 5.56, 3.31], ["Ti", 10.91, 11.49, 5.51], ["Ti", 7.18, 8.63, 10.58], ["Ti", 1.92, 10.72, 1.51], ["Ti", 3.71, 3.27, 3.38], ["Ti", 10.27, 10.26, 3.08], ["Ti", 11.47, 2.85, 0.26], ["Ti", 9.34, 10.75, 7.65], ["Ti", 2.19, 3.47, 6.14], ["Ti", 8.89, 3.8, 5.52], ["Ti", 9.57, 6.7, 9.44], ["Ti", 8.0, 10.42, 0.8], ["Ti", 11.82, 0.55, 2.0], ["Ti", 4.55, 6.4, 10.8], ["Ti", 6.66, 12.01, 2.97], ["Ti", 9.32, 7.82, 0.15], ["Ti", 1.45, 4.75, 10.77], ["Ti", 7.09, 2.89, 3.22], ["Ti", 4.02, 9.46, 10.93], ["Ti", 0.65, 5.89, 8.09], ["Ti", 11.4, 3.54, 8.48], ["Ti", 5.53, 7.6, 5.49], ["Ti", 11.75, 8.88, 1.28], ["Ti", 10.43, 6.04, 6.55], ["Ti", 7.42, 0.24, 6.03], ["Ti", 4.61, 9.94, 2.34], ["Ti", 6.0, 7.06, 0.89], ["Ti", 9.51, 7.23, 3.78], ["Ti", 4.09, 1.46, 6.55], ["Ti", 11.15, 5.85, 1.1], ["Ti", 1.15, 1.95, 4.19], ["Ti", 0.52, 5.19, 4.9], ["Ti", 4.63, 1.12, 9.77], ["Ti", 5.23, 1.83, 1.41], ["Ti", 7.77, 6.2, 6.09], ["Ti", 11.83, 10.93, 8.96], ["Ti", 11.45, 8.71, 5.28], ["Ti", 7.05, 1.88, 8.45], ["Ti", 8.51, 9.74, 5.26], ["Ti", 8.53, 4.42, 8.34], ["Ti", 8.57, 1.43, 0.92], ["Ti", 3.92, 5.82, 6.98], ["Ti", 5.4, 3.97, 9.23], ["Ti", 0.58, 1.03, 7.13], ["Ti", 9.32, 1.18, 3.6], ["Ti", 9.73, 1.68, 7.6], ["Ti", 2.01, 8.22, 9.3], ["Ti", 11.8, 7.73, 10.81], ["Ti", 3.55, 2.84, 11.56], ["Ti", 1.86, 2.32, 9.31], ["Ti", 10.71, 11.06, 11.75], ["Ti", 10.77, 3.62, 2.96], ["Ti", 6.83, 8.36, 2.91], ["Ti", 1.24, 0.54, 11.58], ["Ti", 6.22, 6.7, 8.34], ["Ti", 1.28, 4.27, 2.25], ["Ti", 3.89, 7.12, 3.32], ["Ti", 8.04, 11.71, 10.04], ["Ti", 3.88, 0.42, 3.69], ["Ti", 6.2, 3.81, 6.64], ["Ti", 2.48, 7.87, 0.75], ["Ti", 1.84, 7.49, 5.91], ["Ti", 5.31, 10.37, 5.31], ["Ti", 1.27, 10.64, 4.23], ["Ti", 3.91, 5.21, 1.32]]}, "notes_on_the_results": {"doubts": ["Above about 300 µΩ·cm, localisation and the functionals' too small gaps matter, so the true value may be far higher."]}, "run_times": ["melting and quenching, on the learned potential PET-MAD-XS, 3 runs (140 atoms): 747 to 1,016 s each on 4 vCPUs (AMD EPYC, Intel Xeon).", "relaxations with the learned potential PET-MAD, and not DFT, 3 runs (140 atoms): 32 to 76 s each on 4 vCPUs (AMD EPYC).", "PBEsol relaxation, in VASP, 8 runs (140 atoms): 712 to 4,102 s each on 32 vCPUs (AMD EPYC, Intel Xeon).", "r²SCAN single point with optical matrix elements, in VASP, 3 runs (140 atoms): 997 to 1,459 s each on 32 vCPUs (AMD EPYC, Intel Xeon).", "PBEsol single point with optical matrix elements, in VASP, 3 runs (140 atoms): 880 to 1,307 s each on 32 vCPUs (AMD EPYC).", "LDA single point with optical matrix elements, in VASP, 3 runs (140 atoms): 1,058 to 1,309 s each on 32 vCPUs (AMD EPYC)."]}